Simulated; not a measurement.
{"formula": "Sn", "space_group": "P6/mmm", "property": "orbital make-up of the electronic states", "method": {"name": "r²SCAN, with Löwdin's projections of the states", "program": "our DFT code", "known_error": "In our tests on 61 crystals, our DFT code and VASP agreed within 0.05 eV on a centre and 1 point on a share nine times in ten, but another choice of orbitals often changes a share by 10 to 60% of itself, and typically moves a centre by 0.1 eV, or by 0.3 for an early metal's d and 0.7 for a metal's p."}, "notes": ["Our DFT code projects the states on free atoms' orbitals, made orthogonal by Löwdin's method, and our own script averages over energy, so counts and shares are approximate.", "A shell's centre is the mean energy of the middle 80% of its filled states, over all its element's atoms, and its marks are the means around their 10% and 90% points. Its count includes its share of the bonds, so a formally empty shell has one too.", "Energies are from the Fermi level, and states are counted down to −17 eV. A shell may have gaps between its marks, so its centre is a mean and needn't be a level. Weight in a distant band can pull a mark far out, and the centre too.", "Densities of states are of both spins, and are converged to about 5%, except beside narrow peaks and in dips. Those at the Fermi level are averaged over about 0.1 eV, so beside a steep edge they take in its tail.", "The rest of the states lies in shells that aren't named, such as most elements' outer s, or in no orbital, as between the atoms.", "These states are calculated without spin–orbit coupling, which would split Sn 5p.", "The remaining notes are on the crystal's structure and ground state.", "r²SCAN puts grey tin, the reference for Sn, about 0.1 eV per atom too far below white tin, the metal (against the real difference in Mehl et al., arXiv:2010.07168). So a metal's formation energy can be about 0.1 eV too high for each Sn atom, as our fit to measured intermetallics also finds, with a wide scatter. That changes its energy above the hull only where elemental Sn is a competing phase."], "caution": "The crystal's structure or ground state is in some doubt; see the notes after the results.", "values": {"filled_shells": {"Sn 5s": {"electrons_per_atom": 1.6, "centre_eV": -6.9, "lower_mark_eV": -10.1, "upper_mark_eV": -2.4}, "Sn 5p": {"electrons_per_atom": 2.4, "centre_eV": -3.24, "lower_mark_eV": -8.4, "upper_mark_eV": -0.6}}, "states_at_the_fermi_level_per_eV_per_atom": 0.47, "mean_states_per_eV_per_atom_in_ranges_from_the_fermi_level": {"−1.5 to 0 eV": 0.49, "−0.3 to 0 eV": 0.45, "0 to 0.3 eV": 0.47, "0 to 1.5 eV": 0.48}, "shares_at_the_fermi_level_percent": {"Sn 5p": 80, "Sn 5s": 17, "the rest": 3}, "states_at_the_fermi_level_per_eV_per_atom_of_its_element": {"Sn 5s": 0.08, "Sn 5p": 0.38}}, "structure": {"cell": {"a": 3.241, "c": 3.025}, "sites": [["Sn", "1a", 0, 0, 0]], "relaxed_in": "r²SCAN", "starting_structure": "a calculated one from the Alexandria database"}, "ground_state": {"method": "r²SCAN", "program": "our DFT code", "energy_above_hull_meV_per_atom": 136, "magnetic_order": "none"}, "notes_on_the_results": {"notes": ["Within 1.5 eV of the Fermi level the density of states, per eV and atom and averaged over about 0.1 eV, is highest (0.60) at the lower end of that range. Within 1.5 eV of the Fermi level it is lowest (0.45) at −0.30 eV.", "The remaining notes are on the crystal's structure and ground state.", "The crystal's relaxation began in space group Pmmn with 2 atoms in the primitive cell, and ended within 0.03 Å of the higher symmetry of space group P6/mmm.", "Another structure of this formula, a measured one (COD 9008568) in space group Fd-3m, lies 135 meV per atom below the crystal."]}, "run_times": {"this_property": ["Our DFT code, r²SCAN single point with density of states (1 atom, 2,028 k-points, 11,638-point k-mesh for the density of states): 5 s on 4 vCPUs (AMD EPYC)."]}}